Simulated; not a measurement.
{"conductor": "Pt2Si (space group I4/mmm)", "space_group": "I4/mmm (139)", "shape": "a free-standing (001) film with both faces ending in Si", "atoms_in_the_bare_cut's_repeat": "Pt2Si2", "nominal_thickness_nm_at_r²SCAN's_lattice": 0.4, "series": ["The (001) films of Pt2Si (space group I4/mmm) with both faces ending in Si"], "about": "The ballistic conductance counts the channels that are open along the current, with the atoms at rest. It's the most that this perfect periodic structure could pass, with ideal contacts, and isn't a resistivity: a real line conducts far less once it's longer than a mean free path, and roughness can scatter its surface's states most.", "method": "Plane-wave PAW DFT in VASP, in r²SCAN, PBEsol, RPBE and PBEsol+SOC, at 450 eV, with the datasets Si and Pt, about 15 Å of vacuum and no dipole correction. The structure is r²SCAN's, and in PBEsol and RPBE it's scaled evenly to that method's own bulk volume, without being relaxed again. PBEsol+SOC adds spin–orbit coupling to PBEsol's converged potential, without further self-consistency. The self-consistent run, which gives the work function, has a Gaussian smearing of 0.06 eV, and k-points that span 60 Å or more. In its fixed potential we took the bands and their slopes at 198 k-points in r²SCAN, on a mesh that is 3 times as fine near the Fermi level. Our own script then continued each level linearly across its cell of that mesh, found the chemical potential at 300 K, and averaged the number of open channels over the electrons' energies. The bulk's values are calculated likewise, along the same direction. The nominal thickness is that of a layer that holds the conductor's atoms at the bulk's mean volume for an atom. The excess energy is at 0 K, over as much of the bulk crystal as its atoms make, with the rest as diamond Si. That is a lower bound, as the conductor may form a richer compound before it can stand beside that element. 1 fΩ m² is 10⁻¹⁵ Ω m², and one quantum is 77.5 µS.", "structure_found_by": "It's a flat cut through the crystal. It keeps r²SCAN's bulk lattice along its plane, in the shortest repeat. PBEsol relaxed all its atoms, both as cut and from a shaken start with no symmetry. The shaken one ended no lower, to within 4 meV, so r²SCAN then relaxed the other. Longer repeats and other packings weren't searched, so it needn't be the lowest form, and a real film might reconstruct or break up. r²SCAN's relaxation has 0.1 eV of smearing, and k-points that span 40 Å or more. With those it also tried a start with parallel moments and one with mixed signs. No moment of 0.1 μB stayed that lowers the cell by 3 meV, so the final runs start with no spin.", "tests": "Our sums gave free electrons' exact conductance within 1% in one, two and three dimensions, but they can miscount at a node or a small gap, usually upwards, unless the mesh there is very fine. Several metals' bulk conductances are within about 1% of those that a second code, our DFT code, gave by another method, and CoSi's and CuAl2's within 3%. A finer mesh moved most tested bulks' by at most about 1%. In seven films, of Cu, Ru, Mo, NiAl, MoP, CoSi and NbAs, a cutoff of 600 eV, 5 Å more vacuum, denser k-points or a finer mesh for the bands moved r²SCAN's conductance by at most 1.1%, its excess energy by 0.4% and its work function by 0.03 eV (0.7%). ", "lab_check": "The conductance hasn't been checked against measurements. The work functions missed our check, on 24 clean faces of ten elements, in films of 1.5 nm or more, against Derry, Kern and Worth's recommended values (as arXiv:1902.07811 quotes them). On average r²SCAN's were 0.28 eV (5.9%) off, PBEsol's 0.20 eV (4.2%) and RPBE's 0.41 eV (8.7%), mostly too low, where our mark was 5%. Their changes between faces were 38 to 43% off, against a mark of 35%, though about 89% had the right sign.", "results": {"r²SCAN": {"ballistic_conductance_along": {"[010]": {"in_quanta_of_2e2_over_h_per_nm_of_width": 1.59, "per_area_of_the_cross_section_per_fOhm_m2": 0.31, "the_bulk's_per_fOhm_m2": 0.497, "over_the_bulk's": 0.624, "quanta_with_the_chemical_potential_shifted_by_eV": {"-0.2": 1.47, "-0.1": 1.52, "+0.1": 1.64, "+0.2": 1.68}, "conductivity_over_the_bulk's_if_all_states_had_one_lifetime": 0.48}, "[110]": {"in_quanta_of_2e2_over_h_per_nm_of_width": 1.53, "per_area_of_the_cross_section_per_fOhm_m2": 0.298, "the_bulk's_per_fOhm_m2": 0.539, "over_the_bulk's": 0.553, "quanta_with_the_chemical_potential_shifted_by_eV": {"-0.2": 1.44, "-0.1": 1.47, "+0.1": 1.58, "+0.2": 1.61}, "conductivity_over_the_bulk's_if_all_states_had_one_lifetime": 0.48}}, "density_of_states_at_the_chemical_potential_per_eV_and_atom_of_the_conductor": 0.124, "the_bulk's_density_of_states": 0.236, "work_function_eV": 5.21, "excess_energy_eV_per_atom": 0.456, "excess_energy_per_nominal_surface_J_m2": 0.94}, "PBEsol": {"lengths_scaled_by": 0.9962, "ballistic_conductance_along": {"[010]": {"in_quanta_of_2e2_over_h_per_nm_of_width": 1.61, "per_area_of_the_cross_section_per_fOhm_m2": 0.315, "the_bulk's_per_fOhm_m2": 0.5, "over_the_bulk's": 0.63, "quanta_with_the_chemical_potential_shifted_by_eV": {"-0.2": 1.65, "-0.1": 1.54, "+0.1": 1.66, "+0.2": 1.71}, "conductivity_over_the_bulk's_if_all_states_had_one_lifetime": 0.489}, "[110]": {"in_quanta_of_2e2_over_h_per_nm_of_width": 1.55, "per_area_of_the_cross_section_per_fOhm_m2": 0.303, "the_bulk's_per_fOhm_m2": 0.541, "over_the_bulk's": 0.56, "quanta_with_the_chemical_potential_shifted_by_eV": {"-0.2": 1.68, "-0.1": 1.49, "+0.1": 1.6, "+0.2": 1.64}, "conductivity_over_the_bulk's_if_all_states_had_one_lifetime": 0.489}}, "density_of_states_at_the_chemical_potential_per_eV_and_atom_of_the_conductor": 0.128, "the_bulk's_density_of_states": 0.248, "work_function_eV": 5.11, "excess_energy_eV_per_atom": 0.469, "excess_energy_per_nominal_surface_J_m2": 0.97}, "RPBE": {"lengths_scaled_by": 1.0118, "ballistic_conductance_along": {"[010]": {"in_quanta_of_2e2_over_h_per_nm_of_width": 1.57, "per_area_of_the_cross_section_per_fOhm_m2": 0.302, "the_bulk's_per_fOhm_m2": 0.489, "over_the_bulk's": 0.617, "quanta_with_the_chemical_potential_shifted_by_eV": {"-0.2": 1.37, "-0.1": 1.48, "+0.1": 1.63, "+0.2": 1.68}, "conductivity_over_the_bulk's_if_all_states_had_one_lifetime": 0.479}, "[110]": {"in_quanta_of_2e2_over_h_per_nm_of_width": 1.52, "per_area_of_the_cross_section_per_fOhm_m2": 0.293, "the_bulk's_per_fOhm_m2": 0.533, "over_the_bulk's": 0.549, "quanta_with_the_chemical_potential_shifted_by_eV": {"-0.2": 1.35, "-0.1": 1.44, "+0.1": 1.58, "+0.2": 1.63}, "conductivity_over_the_bulk's_if_all_states_had_one_lifetime": 0.479}}, "density_of_states_at_the_chemical_potential_per_eV_and_atom_of_the_conductor": 0.136, "the_bulk's_density_of_states": 0.258, "work_function_eV": 4.95, "excess_energy_eV_per_atom": 0.324, "excess_energy_per_nominal_surface_J_m2": 0.65}, "PBEsol+SOC": {"lengths_scaled_by": 0.9962, "ballistic_conductance_along": {"[010]": {"in_quanta_of_2e2_over_h_per_nm_of_width": 1.44, "per_area_of_the_cross_section_per_fOhm_m2": 0.282, "the_bulk's_per_fOhm_m2": 0.48, "over_the_bulk's": 0.587, "quanta_with_the_chemical_potential_shifted_by_eV": {"-0.2": 1.77, "-0.1": 1.39, "+0.1": 1.58, "+0.2": 1.37}, "conductivity_over_the_bulk's_if_all_states_had_one_lifetime": 0.392}, "[110]": {"in_quanta_of_2e2_over_h_per_nm_of_width": 1.51, "per_area_of_the_cross_section_per_fOhm_m2": 0.295, "the_bulk's_per_fOhm_m2": 0.515, "over_the_bulk's": 0.573, "quanta_with_the_chemical_potential_shifted_by_eV": {"-0.2": 1.94, "-0.1": 1.47, "+0.1": 1.59, "+0.2": 1.34}, "conductivity_over_the_bulk's_if_all_states_had_one_lifetime": 0.392}}, "density_of_states_at_the_chemical_potential_per_eV_and_atom_of_the_conductor": 0.151, "the_bulk's_density_of_states": 0.263}}, "agreement_on_the_conductance_per_area": {"[010]": {"range_across_methods_as_percent_of_their_mean": 11, "it_is": "below the bulk's in every method"}, "[110]": {"range_across_methods_as_percent_of_their_mean": 4, "it_is": "below the bulk's in every method"}}, "inside_the_film": {"about": "In r²SCAN. The shares of the conductance along [010] weigh each state by its projections on the atoms' spheres, which favour d orbitals.", "layers": 3, "spacings_of_the_top_layers_in_the_bulk_and_here_A": [[1.49, 1.43], [1.49, 1.43]], "percent_of_the_conductance_by_layer_from_the_top": [["Si", 18.0], ["Pt2", 64.1], ["Si", 18.0]]}, "structure_in_r²SCAN": {"repeat_A": [[3.9467, 0.0, 0.0], [0.0, 3.9467, 0.0]], "currents'_directions": {"[010]": [1.0, 0.0, 0.0], "[110]": [0.707, -0.707, 0.0]}, "atoms_A": [["Si", 1.973, 1.973, 7.57], ["Pt", 1.973, 0.0, 9.0], ["Pt", 0.0, 1.973, 9.0], ["Si", 0.0, 0.0, 10.43]]}, "run_times": ["r²SCAN relaxation of a bulk crystal, in VASP, 4 runs (2 to 3 atoms): 14 to 104 s each on 16 vCPUs (AMD EPYC, Intel Xeon).", "r²SCAN bands of a bulk crystal, in VASP (3 atoms): 668 s on 32 vCPUs (AMD EPYC).", "PBEsol relaxation of a bulk crystal, in VASP, 4 runs (2 to 3 atoms): 5 to 35 s each on 16 vCPUs (AMD EPYC, Intel Xeon).", "PBEsol bands of a bulk crystal, in VASP (3 atoms): 210 s on 32 vCPUs (AMD EPYC).", "RPBE relaxation of a bulk crystal, in VASP, 4 runs (2 to 3 atoms): 10 to 112 s each on 16 vCPUs (AMD EPYC, Intel Xeon).", "RPBE bands of a bulk crystal, in VASP (3 atoms): 232 s on 32 vCPUs (Intel Xeon).", "PBEsol bands with spin–orbit coupling of a bulk crystal, in VASP (3 atoms): 2,504 s on 32 vCPUs (AMD EPYC).", "PBEsol relaxation of a film, in VASP, 2 runs (4 atoms): 23 to 68 s each on 16 vCPUs (AMD EPYC, Intel Xeon).", "r²SCAN relaxation of a film, in VASP (4 atoms): 96 s on 16 vCPUs (AMD EPYC).", "r²SCAN single point of a film, in VASP, 2 runs (4 atoms): 101 to 110 s each on 16 vCPUs (AMD EPYC, Intel Xeon).", "r²SCAN bands of a film, in VASP (4 atoms): 270 s on 16 vCPUs (AMD EPYC).", "r²SCAN single point of a bulk crystal, in VASP, 2 runs (2 to 3 atoms): 27 to 97 s each on 16 vCPUs (AMD EPYC).", "PBEsol bands of a film, in VASP (4 atoms): 110 s on 16 vCPUs (AMD EPYC).", "PBEsol single point of a bulk crystal, in VASP, 2 runs (2 to 3 atoms): 9 to 21 s each on 16 vCPUs (AMD EPYC, Intel Xeon).", "RPBE bands of a film, in VASP (4 atoms): 128 s on 16 vCPUs (AMD EPYC).", "RPBE single point of a bulk crystal, in VASP, 2 runs (2 to 3 atoms): 9 to 47 s each on 16 vCPUs (AMD EPYC, Intel Xeon).", "PBEsol bands with spin–orbit coupling of a film, in VASP (4 atoms): 825 s on 16 vCPUs (Intel Xeon)."]}